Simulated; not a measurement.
{"formula": "KCo(SeO4)2", "space_group": "C2/m", "property": "effective masses", "method": {"name": "r²SCAN+U without spin–orbit coupling or phonons, as the bare bands' conductivity masses, averaged over each edge's carriers at 300 K", "program": "The DFT code and BoltzTraP2 26.3.1"}, "notes": ["A carrier's mass is the harmonic mean over directions.", "The distance to the next band is the least at one k-point, among the states within 0.1 eV of the edge.", "The masses are averaged over magnetic domains.", "The moments are held in their order, which a real crystal may have lost at 300 K. Another order, even of nearly the same energy, can halve or double a heavy mass.", "Values are capped at 50 mₑ. A heavier mass is only rough, and the interpolation's noise can make it far too light.", "These masses can depend strongly on the U, and with the same U two codes differed by a quarter in one of our tests. Real carriers in such a crystal may hop as small polarons, which are left out.", "The remaining notes are on the crystal's structure and ground state.", "In our tests on oxides, the gap in r²SCAN with a U missed measured ones by 0.5 eV on average, and was about as often too wide as too narrow.", "r²SCAN+U can choose the wrong magnetic order, or give one to a crystal that really has none."], "caution": "Some of these results are doubtful; see the notes after them.", "structure": {"cell": {"a": 8.283, "b": 5.429, "c": 7.874, "beta": 95.78}, "sites": [["K", "2a", 0, 0, 0], ["Co", "2c", 0, 0, 0.5], ["Se", "4i", 0.3752, 0, 0.6971], ["O", "4i", 0.2382, 0, 0.5296], ["O", "4i", 0.3095, 0, 0.8831], ["O", "8j", 0.0064, 0.254, 0.3177]], "relaxed_in": "r²SCAN+U (U = 2.3 eV on Co)", "starting_structure": "a calculated one from the Open Quantum Materials Database"}, "values": {"electron_mass_mₑ": 8.8, "electron_masses_by_direction_mₑ": {"along a": 4.5, "along b": 8.7, "normal to the ab plane": "over 50"}, "electron_density_of_states_mass_mₑ": 9.7, "effective_density_of_conduction_states_at_300_K_per_cm3": 7.6e+20, "distance_to_the_next_conduction_band_of_its_spin_eV": 0.08, "hole_mass_mₑ": 6.1, "hole_masses_by_direction_mₑ": {"at 6° from a": 4.0, "along b": 5.1, "at 6° from the normal to the ab plane": 22}, "hole_density_of_states_mass_mₑ": 8.3, "effective_density_of_valence_states_at_300_K_per_cm3": 6e+20, "distance_to_the_next_valence_band_of_its_spin_eV": 0.03}, "ground_state": {"method": "r²SCAN+U", "program": "dft", "energy_above_hull_meV_per_atom": 11, "magnetic_order": "antiferromagnetic", "kind_of_order_is_decided_in_this_method": false}, "notes_on_the_results": {"notes": ["Electrons: 4.46 mₑ along a, 8.71 along b and 1200 normal to the ab plane, with a harmonic mean of 8.83. Their density-of-states mass, with all bands and valleys, is 9.73 mₑ. At the edge's own wavevector, the next band of its spin lies 0.17 eV higher. Among the states within 0.1 eV of the edge, that vertical distance falls to about 0.08 eV.", "The gap of these bands, 1.59 eV, is well under HSE06's, 2.91, but HSE06 can overstate the gaps of such compounds, so either may be the nearer.", "The magnetic cell is twice as large as the crystal's primitive cell. That folds the bands, so the next band can be the same one, brought from another wavevector.", "The remaining notes are on the crystal's structure and ground state.", "The crystal's relaxation began in space group P-1 with 12 atoms in the primitive cell, and ended within 0.03 Å of the higher symmetry of space group C2/m."], "on_the_method": {"known_error": "We have no test on magnets or on bands as narrow as its electrons' and holes', whose masses depend strongly on the functional and the U, and whose real carriers often hop as small polarons."}}, "run_times": {"this_property": ["r²SCAN+U single point with band energies, 5 runs (24 atoms, 112 k-points, spin-polarised): from 27 s (bands at 14 k-points) to 89 s (bands at 320 k-points) on 16 vCPUs (Intel Xeon), summing to 5.3 min.", "BoltzTraP2, band interpolation and Boltzmann transport (24 atoms, 18 bands, 357 irreducible k-points): 11 s on 4 vCPUs (Intel Xeon).", "Together these used 85 vCPU-minutes."]}}